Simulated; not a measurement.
{"material": "amorphous Tm₀.₉Y₀.₁O₁.₅ on GaN", "family": "amorphous insulators on GaN and silicon carbide", "design": {"channel": "GaN", "host": "Tm", "guest": "Y", "share": 0.1, "nitrogen": 0}, "what": "one periodic stack of partly crystallised Tm₀.₉Y₀.₁O₁.₅ and GaN(0001), with two interfaces", "formula": "Ga120Tm36Y4H18N120O69", "method": "Quenched from the melt with the learned potential PET-MAD, and partly relaxed in r²SCAN (our DFT code) with the channel's inner planes held. The barriers use this stack's line-up, HSE06 edges for the channel, and dielectric-dependent PBE0 edges for the vibrating glass. The channel is two mirrored halves, whose backs are capped with hydrogen and face each other across a gap.", "check_against_measurements": {"summary": "Barriers for holes were compared with 18 photoemission values from three groups, mostly of simple oxides on GaN. A change of insulator within one group's values was 0.63 eV off, against 1.03 eV for predicting no change, but among the metal oxides alone it was hardly better than predicting no change. Barriers for electrons failed the same check (1.6 eV off, no better than no change), and oxynitrides, the interface's own dipole and the other properties are unchecked.", "properties": {"barrier for holes": {"bar": "missed, with an error in a change of 0.63 eV, where 0.5 was allowed and predicting no change gives 1.03", "least_change_taken_as_resolved": "0.65 eV"}}, "failed": {"barrier for electrons": "an error in a change of 1.63 eV, against a bar of 0.50 and 1.60 for predicting no change"}}, "known_limit": "Against 12 measured cases on GaN and SiC, ten of this method's conduction edges were within about 0.8 eV, as often high as low. MgO's was about 3 eV too low, and that of an oxide of Al and Ti 1.5 eV too high. So a change in the barrier for electrons between insulators was no better than predicting none. Where our DFT code holds a lanthanide's 4f shell in the core, it uses pslibrary's PAW files with an added f projector. That projector was set by agreement with VASP, so a repeat in VASP isn't wholly independent.", "caveats": ["The learned potential treated Tm as Lu. DFT has Tm with its 4f shell in the core, so the edges leave out any 4f levels.", "By our own rule, a cell is partly crystallised if its cations' strongest Bragg peak is over half a perfect crystal's. Glassy ones have 0.15 to 0.4 of it, and some lie between.", "The hybrid's gaps of these glasses can miss those of real films by about 2 eV either way. Silica's is 9.9 eV against a measured 8.9 (Afanas'ev and Stesmans, 2000), and MgO's barriers on GaN are 2.3 eV for holes and 0.1 for electrons, against a measured 1.2 and 2.8 (Supardan and colleagues, 2019)."], "quench_ps": 14.1, "partly_crystallised": true, "strongest_bragg_peak_of_the_cations": 0.656, "barriers_ev": {"electrons": 1.152, "holes": 1.508}, "r2scan_gap_at_one_k_point_ev": 2.405, "largest_force_left_ev_angstrom": 0.027, "structure_from_learned_potential": {"lattice_angstrom": [[9.567, 5.524, 0.0], [-9.567, 5.524, 0.0], [0.0, 0.0, 44.943]], "sites_fractional": [["Ga", 0.997, 0.4958, 0.6236], ["Ga", 0.1641, 0.8329, 0.6228], ["Ga", 0.9955, 0.9974, 0.6228], ["Ga", 0.162, 0.3291, 0.6249], ["Ga", 0.3296, 0.6612, 0.6239], ["Ga", 0.3286, 0.1629, 0.6221], ["Ga", 0.4987, 0.4948, 0.6243], ["Ga", 0.6631, 0.8289, 0.6233], ["Ga", 0.4961, 0.0014, 0.625], ["Ga", 0.6678, 0.3311, 0.6232], ["Ga", 0.8322, 0.6652, 0.6248], ["Ga", 0.8287, 0.1629, 0.6249], ["N", 0.1642, 0.6641, 0.6103], ["N", 0.3298, 0.9973, 0.6088], ["N", 0.1623, 0.165, 0.6094], ["N", 0.3315, 0.4958, 0.6104], ["N", 0.4958, 0.8306, 0.6106], ["N", 0.4987, 0.3298, 0.6097], ["N", 0.664, 0.6625, 0.6101], ["N", 0.8285, 0.9966, 0.6097], ["N", 0.6648, 0.1636, 0.6097], ["N", 0.8333, 0.4998, 0.6096], ["N", 0.9964, 0.8307, 0.6094], ["N", 0.9964, 0.3298, 0.61], ["Ga", 0.1664, 0.6662, 0.5665], ["Ga", 0.3334, 0.9997, 0.566], ["Ga", 0.1661, 0.1668, 0.5662], ["Ga", 0.3332, 0.4993, 0.5668], ["Ga", 0.4995, 0.8333, 0.5669], ["Ga", 0.5002, 0.3332, 0.5663], ["Ga", 0.6665, 0.6661, 0.5666], ["Ga", 0.8326, 0.9999, 0.5664], ["Ga", 0.6666, 0.166, 0.5665], ["Ga", 0.8335, 0.5003, 0.5664], ["Ga", 0.9993, 0.8328, 0.5662], ["Ga", 0.9995, 0.3326, 0.5666], ["N", 0.0, 0.5, 0.5523], ["N", 0.1667, 0.8333, 0.5523], ["N", 0.0, 0.0, 0.5523], ["N", 0.1667, 0.3333, 0.5523], ["N", 0.3333, 0.6667, 0.5523], ["N", 0.3333, 0.1667, 0.5523], ["N", 0.5, 0.5, 0.5523], ["N", 0.6667, 0.8333, 0.5523], ["N", 0.5, 0.0, 0.5523], ["N", 0.6667, 0.3333, 0.5523], ["N", 0.8333, 0.6667, 0.5523], ["N", 0.8333, 0.1667, 0.5523], ["Ga", 0.0, 0.5, 0.5087], ["Ga", 0.1667, 0.8333, 0.5087], ["Ga", 0.0, 0.0, 0.5087], ["Ga", 0.1667, 0.3333, 0.5087], ["Ga", 0.3333, 0.6667, 0.5087], ["Ga", 0.3333, 0.1667, 0.5087], ["Ga", 0.5, 0.5, 0.5087], ["Ga", 0.6667, 0.8333, 0.5087], ["Ga", 0.5, 0.0, 0.5087], ["Ga", 0.6667, 0.3333, 0.5087], ["Ga", 0.8333, 0.6667, 0.5087], ["Ga", 0.8333, 0.1667, 0.5087], ["N", 0.1667, 0.6667, 0.4945], ["N", 0.3333, 1.0, 0.4945], ["N", 0.1667, 0.1667, 0.4945], ["N", 0.3333, 0.5, 0.4945], ["N", 0.5, 0.8333, 0.4945], ["N", 0.5, 0.3333, 0.4945], ["N", 0.6667, 0.6667, 0.4945], ["N", 0.8333, 1.0, 0.4945], ["N", 0.6667, 0.1667, 0.4945], ["N", 0.8333, 0.5, 0.4945], ["N", 0.0, 0.8333, 0.4945], ["N", 1.0, 0.3333, 0.4945], ["Ga", 0.1667, 0.6667, 0.4509], ["Ga", 0.3333, 1.0, 0.4509], ["Ga", 0.1667, 0.1667, 0.4509], ["Ga", 0.3333, 0.5, 0.4509], ["Ga", 0.5, 0.8333, 0.4509], ["Ga", 0.5, 0.3333, 0.4509], ["Ga", 0.6667, 0.6667, 0.4509], ["Ga", 0.8333, 1.0, 0.4509], ["Ga", 0.6667, 0.1667, 0.4509], ["Ga", 0.8333, 0.5, 0.4509], ["Ga", 0.0, 0.8333, 0.4509], ["Ga", 1.0, 0.3333, 0.4509], ["N", 0.0, 0.5, 0.4367], ["N", 0.1667, 0.8333, 0.4367], ["N", 0.0, 0.0, 0.4367], ["N", 0.1667, 0.3333, 0.4367], ["N", 0.3333, 0.6667, 0.4367], ["N", 0.3333, 0.1667, 0.4367], ["N", 0.5, 0.5, 0.4367], ["N", 0.6667, 0.8333, 0.4367], ["N", 0.5, 0.0, 0.4367], ["N", 0.6667, 0.3333, 0.4367], ["N", 0.8333, 0.6667, 0.4367], ["N", 0.8333, 0.1667, 0.4367], ["Ga", 0.0, 0.5, 0.3931], ["Ga", 0.1667, 0.8333, 0.3931], ["Ga", 0.0, 0.0, 0.3931], ["Ga", 0.1667, 0.3333, 0.3931], ["Ga", 0.3333, 0.6667, 0.3931], ["Ga", 0.3333, 0.1667, 0.3931], ["Ga", 0.5, 0.5, 0.3931], ["Ga", 0.6667, 0.8333, 0.3931], ["Ga", 0.5, 0.0, 0.3931], ["Ga", 0.6667, 0.3333, 0.3931], ["Ga", 0.8333, 0.6667, 0.3931], ["Ga", 0.8333, 0.1667, 0.3931], ["N", 0.1667, 0.6667, 0.3789], ["N", 0.3333, 1.0, 0.3789], ["N", 0.1667, 0.1667, 0.3789], ["N", 0.3333, 0.5, 0.3789], ["N", 0.5, 0.8333, 0.3789], ["N", 0.5, 0.3333, 0.3789], ["N", 0.6667, 0.6667, 0.3789], ["N", 0.8333, 1.0, 0.3789], ["N", 0.6667, 0.1667, 0.3789], ["N", 0.8333, 0.5, 0.3789], ["N", 0.0, 0.8333, 0.3789], ["N", 1.0, 0.3333, 0.3789], ["H", 0.3333, 1.0, 0.3562], ["H", 0.1667, 0.1667, 0.3562], ["H", 0.3333, 0.5, 0.3562], ["H", 0.5, 0.8333, 0.3562], ["H", 0.6667, 0.6667, 0.3562], ["H", 0.6667, 0.1667, 0.3562], ["H", 0.8333, 0.5, 0.3562], ["H", 0.0, 0.8333, 0.3562], ["H", 1.0, 0.3333, 0.3562], ["Ga", 0.9996, 0.5039, 0.9996], ["Ga", 0.1705, 0.8432, 0.999], ["Ga", 0.0024, 0.0022, 0.0024], ["Ga", 0.165, 0.3351, 0.9995], ["Ga", 0.3328, 0.6687, 0.0088], ["Ga", 0.3405, 0.1742, 0.9995], ["Ga", 0.5059, 0.5053, 0.0011], ["Ga", 0.6679, 0.8355, 0.9994], ["Ga", 0.5008, 0.0056, 0.9991], ["Ga", 0.6702, 0.34, 0.9984], ["Ga", 0.8376, 0.6721, 0.9996], ["Ga", 0.8353, 0.17, 0.9975], ["N", 0.1671, 0.6724, 0.0142], ["N", 0.3365, 0.0053, 0.0145], ["N", 0.1714, 0.1725, 0.0141], ["N", 0.3346, 0.5017, 0.0148], ["N", 0.5009, 0.8372, 0.0142], ["N", 0.5044, 0.3387, 0.0147], ["N", 0.6711, 0.6731, 0.0146], ["N", 0.8332, 0.0039, 0.0141], ["N", 0.6699, 0.1711, 0.0128], ["N", 0.8346, 0.5036, 0.0144], ["N", 0.0028, 0.8355, 0.0153], ["N", 0.9993, 0.3363, 0.0138], ["Ga", 0.1642, 0.6674, 0.0585], ["Ga", 0.3337, 0.0007, 0.0575], ["Ga", 0.168, 0.1676, 0.0576], ["Ga", 0.3334, 0.4979, 0.0587], ["Ga", 0.5026, 0.8362, 0.0585], ["Ga", 0.501, 0.3334, 0.0577], ["Ga", 0.668, 0.6679, 0.0577], ["Ga", 0.8333, 0.0012, 0.0575], ["Ga", 0.668, 0.1681, 0.0567], ["Ga", 0.8327, 0.5001, 0.0574], ["Ga", 0.0, 0.833, 0.058], ["Ga", 0.9993, 0.3331, 0.0572], ["N", 0.0, 0.5, 0.072], ["N", 0.1667, 0.8333, 0.072], ["N", 0.0, 0.0, 0.072], ["N", 0.1667, 0.3333, 0.072], ["N", 0.3333, 0.6667, 0.072], ["N", 0.3333, 0.1667, 0.072], ["N", 0.5, 0.5, 0.072], ["N", 0.6667, 0.8333, 0.072], ["N", 0.5, 0.0, 0.072], ["N", 0.6667, 0.3333, 0.072], ["N", 0.8333, 0.6667, 0.072], ["N", 0.8333, 0.1667, 0.072], ["Ga", 0.0, 0.5, 0.1156], ["Ga", 0.1667, 0.8333, 0.1156], ["Ga", 0.0, 0.0, 0.1156], ["Ga", 0.1667, 0.3333, 0.1156], ["Ga", 0.3333, 0.6667, 0.1156], ["Ga", 0.3333, 0.1667, 0.1156], ["Ga", 0.5, 0.5, 0.1156], ["Ga", 0.6667, 0.8333, 0.1156], ["Ga", 0.5, 0.0, 0.1156], ["Ga", 0.6667, 0.3333, 0.1156], ["Ga", 0.8333, 0.6667, 0.1156], ["Ga", 0.8333, 0.1667, 0.1156], ["N", 0.1667, 0.6667, 0.1298], ["N", 0.3333, 1.0, 0.1298], ["N", 0.1667, 0.1667, 0.1298], ["N", 0.3333, 0.5, 0.1298], ["N", 0.5, 0.8333, 0.1298], ["N", 0.5, 0.3333, 0.1298], ["N", 0.6667, 0.6667, 0.1298], ["N", 0.8333, 1.0, 0.1298], ["N", 0.6667, 0.1667, 0.1298], ["N", 0.8333, 0.5, 0.1298], ["N", 0.0, 0.8333, 0.1298], ["N", 1.0, 0.3333, 0.1298], ["Ga", 0.1667, 0.6667, 0.1734], ["Ga", 0.3333, 1.0, 0.1734], ["Ga", 0.1667, 0.1667, 0.1734], ["Ga", 0.3333, 0.5, 0.1734], ["Ga", 0.5, 0.8333, 0.1734], ["Ga", 0.5, 0.3333, 0.1734], ["Ga", 0.6667, 0.6667, 0.1734], ["Ga", 0.8333, 1.0, 0.1734], ["Ga", 0.6667, 0.1667, 0.1734], ["Ga", 0.8333, 0.5, 0.1734], ["Ga", 0.0, 0.8333, 0.1734], ["Ga", 1.0, 0.3333, 0.1734], ["N", 0.0, 0.5, 0.1876], ["N", 0.1667, 0.8333, 0.1876], ["N", 0.0, 0.0, 0.1876], ["N", 0.1667, 0.3333, 0.1876], ["N", 0.3333, 0.6667, 0.1876], ["N", 0.3333, 0.1667, 0.1876], ["N", 0.5, 0.5, 0.1876], ["N", 0.6667, 0.8333, 0.1876], ["N", 0.5, 0.0, 0.1876], ["N", 0.6667, 0.3333, 0.1876], ["N", 0.8333, 0.6667, 0.1876], ["N", 0.8333, 0.1667, 0.1876], ["Ga", 0.0, 0.5, 0.2312], ["Ga", 0.1667, 0.8333, 0.2312], ["Ga", 0.0, 0.0, 0.2312], ["Ga", 0.1667, 0.3333, 0.2312], ["Ga", 0.3333, 0.6667, 0.2312], ["Ga", 0.3333, 0.1667, 0.2312], ["Ga", 0.5, 0.5, 0.2312], ["Ga", 0.6667, 0.8333, 0.2312], ["Ga", 0.5, 0.0, 0.2312], ["Ga", 0.6667, 0.3333, 0.2312], ["Ga", 0.8333, 0.6667, 0.2312], ["Ga", 0.8333, 0.1667, 0.2312], ["N", 0.1667, 0.6667, 0.2454], ["N", 0.3333, 1.0, 0.2454], ["N", 0.1667, 0.1667, 0.2454], ["N", 0.3333, 0.5, 0.2454], ["N", 0.5, 0.8333, 0.2454], ["N", 0.5, 0.3333, 0.2454], ["N", 0.6667, 0.6667, 0.2454], ["N", 0.8333, 1.0, 0.2454], ["N", 0.6667, 0.1667, 0.2454], ["N", 0.8333, 0.5, 0.2454], ["N", 0.0, 0.8333, 0.2454], ["N", 1.0, 0.3333, 0.2454], ["H", 0.3333, 1.0, 0.2681], ["H", 0.1667, 0.1667, 0.2681], ["H", 0.3333, 0.5, 0.2681], ["H", 0.5, 0.8333, 0.2681], ["H", 0.6667, 0.6667, 0.2681], ["H", 0.6667, 0.1667, 0.2681], ["H", 0.8333, 0.5, 0.2681], ["H", 0.0, 0.8333, 0.2681], ["H", 1.0, 0.3333, 0.2681], ["O", 0.8355, 0.3424, 0.7217], ["Tm", 0.5833, 0.8054, 0.7531], ["Tm", 0.3123, 0.9726, 0.8706], ["Tm", 0.5974, 0.6811, 0.8709], ["Tm", 0.686, 0.1444, 0.7374], ["Tm", 0.3411, 0.4795, 0.8196], ["O", 0.1683, 0.3598, 0.9593], ["Tm", 0.2228, 0.6264, 0.7563], ["O", 0.3498, 0.1478, 0.8998], ["O", 0.2576, 0.2722, 0.8457], ["O", 0.0116, 0.0593, 0.9009], ["Tm", 0.1568, 0.6793, 0.6891], ["Tm", 0.5195, 0.8686, 0.9287], ["O", 0.8719, 0.2657, 0.8879], ["O", 0.1762, 0.3993, 0.9012], ["O", 0.9583, 0.1489, 0.7224], ["O", 0.0416, 0.5544, 0.9001], ["O", 0.8813, 0.5555, 0.8365], ["O", 0.4968, 0.4794, 0.6659], ["O", 0.5133, 0.5216, 0.9608], ["Tm", 0.2373, 0.1295, 0.8121], ["O", 0.9142, 0.6964, 0.7823], ["O", 0.1238, 0.9311, 0.8359], ["O", 0.3214, 0.7973, 0.7215], ["O", 0.5028, 0.5018, 0.8999], ["O", 0.9977, 0.4955, 0.6658], ["O", 0.3192, 0.6511, 0.6661], ["O", 0.8385, 0.6448, 0.8987], ["O", 0.4347, 0.6788, 0.847], ["O", 0.1495, 0.9899, 0.7345], ["Tm", 0.833, 0.9884, 0.6913], ["O", 0.4926, 0.6586, 0.7168], ["O", 0.8948, 0.0832, 0.8452], ["Tm", 0.6711, 0.5204, 0.9326], ["O", 0.8422, 0.6697, 0.9589], ["O", 0.1538, 0.8336, 0.6644], ["Tm", 0.457, 0.3224, 0.8702], ["O", 0.1704, 0.4468, 0.726], ["O", 0.359, 0.181, 0.9588], ["O", 0.5125, 0.0102, 0.8953], ["O", 0.0016, 0.9984, 0.962], ["O", 0.6393, 0.3486, 0.8959], ["O", 0.5087, 0.1709, 0.7276], ["Tm", 0.9405, 0.8775, 0.7596], ["Tm", 0.154, 0.9988, 0.6868], ["Tm", 0.4957, 0.283, 0.6882], ["O", 0.6899, 0.8884, 0.8974], ["O", 0.7546, 0.8685, 0.7813], ["Tm", 0.4885, 0.8408, 0.6869], ["O", 0.2556, 0.8145, 0.7843], ["O", 0.6513, 0.9593, 0.7179], ["O", 0.6492, 0.4727, 0.7186], ["O", 0.6613, 0.8496, 0.9587], ["O", 0.0089, 0.5212, 0.9592], ["O", 0.0402, 0.0855, 0.7846], ["Tm", 0.8766, 0.4752, 0.7627], ["O", 0.3924, 0.1416, 0.7807], ["O", 0.259, 0.7773, 0.8466], ["Tm", 0.5211, 0.1758, 0.9307], ["O", 0.6569, 0.8193, 0.665], ["Tm", 0.8471, 0.4631, 0.8784], ["Tm", 0.3475, 0.4831, 0.9319], ["O", 0.4842, 0.9998, 0.665], ["Tm", 0.0174, 0.692, 0.9321], ["Tm", 0.489, 0.3403, 0.7555], ["Tm", 0.7153, 0.0641, 0.8717], ["Tm", 0.2306, 0.6014, 0.8762], ["Tm", 0.4276, 0.8255, 0.8146], ["O", 0.3418, 0.3098, 0.7187], ["O", 0.6672, 0.3496, 0.9574], ["Tm", 0.0044, 0.3648, 0.9316], ["O", 0.5385, 0.4978, 0.8371], ["O", 0.5326, 0.9766, 0.7707], ["Tm", 0.8496, 0.9967, 0.936], ["O", 0.4325, 0.1505, 0.8399], ["O", 0.3656, 0.6721, 0.9161], ["Y", 0.9602, 0.8772, 0.8709], ["O", 0.6222, 0.0191, 0.8285], ["O", 0.9913, 0.9915, 0.6639], ["O", 0.7891, 0.2231, 0.78], ["O", 0.6767, 0.3366, 0.6639], ["Tm", 0.7401, 0.5983, 0.8147], ["O", 0.5009, 0.0062, 0.9584], ["O", 0.3193, 0.3429, 0.7823], ["Tm", 0.8284, 0.495, 0.692], ["Tm", 0.0805, 0.7102, 0.8146], ["Y", 0.1534, 0.2387, 0.7472], ["Tm", 0.0702, 0.2545, 0.867], ["Tm", 0.3384, 0.9719, 0.7502], ["O", 0.0581, 0.5369, 0.786], ["Tm", 0.3299, 0.4746, 0.6928], ["O", 0.3176, 0.1541, 0.6631], ["O", 0.8381, 0.157, 0.6657], ["O", 0.1543, 0.4487, 0.8416], ["Y", 0.1749, 0.0397, 0.9327], ["O", 0.853, 0.1729, 0.9555], ["O", 0.1697, 0.8583, 0.9586], ["Tm", 0.9885, 0.3192, 0.6933], ["O", 0.7752, 0.762, 0.844], ["O", 0.6669, 0.4031, 0.7851], ["O", 0.4048, 0.6629, 0.7834], ["O", 0.1269, 0.8699, 0.8988], ["Tm", 0.6651, 0.6539, 0.6936], ["O", 0.8083, 0.8195, 0.722], ["O", 0.0115, 0.6156, 0.7247], ["Tm", 0.8365, 0.0677, 0.8013], ["O", 0.1573, 0.3374, 0.6656], ["O", 0.8239, 0.6549, 0.6657], ["Y", 0.5853, 0.1767, 0.8041]]}, "structure_after_r2scan": {"lattice_angstrom": [[9.567, 5.524, 0.0], [-9.567, 5.524, 0.0], [0.0, 0.0, 44.943]], "sites_fractional": [["Ga", 0.9968, 0.4943, 0.6238], ["Ga", 0.1645, 0.8338, 0.6231], ["Ga", 0.9962, 0.9968, 0.6225], ["Ga", 0.1619, 0.3278, 0.6247], ["Ga", 0.3293, 0.6593, 0.6239], ["Ga", 0.3289, 0.1623, 0.6215], ["Ga", 0.4986, 0.4925, 0.6243], ["Ga", 0.6634, 0.8271, 0.6232], ["Ga", 0.4966, 0.0017, 0.6251], ["Ga", 0.6692, 0.3306, 0.623], ["Ga", 0.833, 0.6635, 0.625], ["Ga", 0.8289, 0.1615, 0.6251], ["N", 0.1642, 0.6641, 0.6107], ["N", 0.3303, 0.9964, 0.6087], ["N", 0.1626, 0.1643, 0.6091], ["N", 0.3319, 0.4947, 0.6104], ["N", 0.4959, 0.8298, 0.6109], ["N", 0.4998, 0.3286, 0.6095], ["N", 0.6644, 0.6607, 0.6102], ["N", 0.8286, 0.9954, 0.6097], ["N", 0.6654, 0.1627, 0.6096], ["N", 0.8343, 0.499, 0.6095], ["N", 0.9967, 0.8298, 0.6095], ["N", 0.9963, 0.3288, 0.61], ["Ga", 0.1663, 0.6664, 0.5667], ["Ga", 0.3334, 0.9994, 0.566], ["Ga", 0.166, 0.1669, 0.5661], ["Ga", 0.3332, 0.4991, 0.5668], ["Ga", 0.4994, 0.8333, 0.5671], ["Ga", 0.5004, 0.3332, 0.5663], ["Ga", 0.6667, 0.6658, 0.5667], ["Ga", 0.8327, 0.9999, 0.5665], ["Ga", 0.6667, 0.1659, 0.5666], ["Ga", 0.8337, 0.5003, 0.5664], ["Ga", 0.9993, 0.8326, 0.5664], ["Ga", 0.9993, 0.3325, 0.5668], ["N", 0.0, 0.5, 0.5523], ["N", 0.1667, 0.8333, 0.5523], ["N", 0.0, 0.0, 0.5523], ["N", 0.1667, 0.3333, 0.5523], ["N", 0.3333, 0.6667, 0.5523], ["N", 0.3333, 0.1667, 0.5523], ["N", 0.5, 0.5, 0.5523], ["N", 0.6667, 0.8333, 0.5523], ["N", 0.5, 0.0, 0.5523], ["N", 0.6667, 0.3333, 0.5523], ["N", 0.8333, 0.6667, 0.5523], ["N", 0.8333, 0.1667, 0.5523], ["Ga", 0.0, 0.5, 0.5087], ["Ga", 0.1667, 0.8333, 0.5087], ["Ga", 0.0, 0.0, 0.5087], ["Ga", 0.1667, 0.3333, 0.5087], ["Ga", 0.3333, 0.6667, 0.5087], ["Ga", 0.3333, 0.1667, 0.5087], ["Ga", 0.5, 0.5, 0.5087], ["Ga", 0.6667, 0.8333, 0.5087], ["Ga", 0.5, 0.0, 0.5087], ["Ga", 0.6667, 0.3333, 0.5087], ["Ga", 0.8333, 0.6667, 0.5087], ["Ga", 0.8333, 0.1667, 0.5087], ["N", 0.1667, 0.6667, 0.4945], ["N", 0.3333, 1.0, 0.4945], ["N", 0.1667, 0.1667, 0.4945], ["N", 0.3333, 0.5, 0.4945], ["N", 0.5, 0.8333, 0.4945], ["N", 0.5, 0.3333, 0.4945], ["N", 0.6667, 0.6667, 0.4945], ["N", 0.8333, 1.0, 0.4945], ["N", 0.6667, 0.1667, 0.4945], ["N", 0.8333, 0.5, 0.4945], ["N", 0.0, 0.8333, 0.4945], ["N", 1.0, 0.3333, 0.4945], ["Ga", 0.1667, 0.6667, 0.4509], ["Ga", 0.3333, 1.0, 0.4509], ["Ga", 0.1667, 0.1667, 0.4509], ["Ga", 0.3333, 0.5, 0.4509], ["Ga", 0.5, 0.8333, 0.4509], ["Ga", 0.5, 0.3333, 0.4509], ["Ga", 0.6667, 0.6667, 0.4509], ["Ga", 0.8333, 1.0, 0.4509], ["Ga", 0.6667, 0.1667, 0.4509], ["Ga", 0.8333, 0.5, 0.4509], ["Ga", 0.0, 0.8333, 0.4509], ["Ga", 1.0, 0.3333, 0.4509], ["N", 0.0, 0.5, 0.4367], ["N", 0.1667, 0.8333, 0.4367], ["N", 0.0, 0.0, 0.4367], ["N", 0.1667, 0.3333, 0.4367], ["N", 0.3333, 0.6667, 0.4367], ["N", 0.3333, 0.1667, 0.4367], ["N", 0.5, 0.5, 0.4367], ["N", 0.6667, 0.8333, 0.4367], ["N", 0.5, 0.0, 0.4367], ["N", 0.6667, 0.3333, 0.4367], ["N", 0.8333, 0.6667, 0.4367], ["N", 0.8333, 0.1667, 0.4367], ["Ga", 0.0, 0.5, 0.3931], ["Ga", 0.1667, 0.8333, 0.3931], ["Ga", 0.0, 0.0, 0.3931], ["Ga", 0.1667, 0.3333, 0.3931], ["Ga", 0.3333, 0.6667, 0.3931], ["Ga", 0.3333, 0.1667, 0.3931], ["Ga", 0.5, 0.5, 0.3931], ["Ga", 0.6667, 0.8333, 0.3931], ["Ga", 0.5, 0.0, 0.3931], ["Ga", 0.6667, 0.3333, 0.3931], ["Ga", 0.8333, 0.6667, 0.3931], ["Ga", 0.8333, 0.1667, 0.3931], ["N", 0.1667, 0.6667, 0.3789], ["N", 0.3333, 1.0, 0.3789], ["N", 0.1667, 0.1667, 0.3789], ["N", 0.3333, 0.5, 0.3789], ["N", 0.5, 0.8333, 0.3789], ["N", 0.5, 0.3333, 0.3789], ["N", 0.6667, 0.6667, 0.3789], ["N", 0.8333, 1.0, 0.3789], ["N", 0.6667, 0.1667, 0.3789], ["N", 0.8333, 0.5, 0.3789], ["N", 0.0, 0.8333, 0.3789], ["N", 1.0, 0.3333, 0.3789], ["H", 0.3333, 1.0, 0.3562], ["H", 0.1667, 0.1667, 0.3562], ["H", 0.3333, 0.5, 0.3562], ["H", 0.5, 0.8333, 0.3562], ["H", 0.6667, 0.6667, 0.3562], ["H", 0.6667, 0.1667, 0.3562], ["H", 0.8333, 0.5, 0.3562], ["H", 0.0, 0.8333, 0.3562], ["H", 1.0, 0.3333, 0.3562], ["Ga", 0.9999, 0.5037, 0.0], ["Ga", 0.1707, 0.843, 0.9993], ["Ga", 0.0025, 0.0019, 0.0024], ["Ga", 0.1651, 0.335, 0.0], ["Ga", 0.3332, 0.6686, 0.0086], ["Ga", 0.3403, 0.1738, 0.9995], ["Ga", 0.5067, 0.5051, 0.0012], ["Ga", 0.6688, 0.8355, 0.9996], ["Ga", 0.5011, 0.0052, 0.9994], ["Ga", 0.6701, 0.339, 0.9987], ["Ga", 0.8377, 0.6715, 0.9996], ["Ga", 0.8356, 0.17, 0.998], ["N", 0.1677, 0.6724, 0.0144], ["N", 0.3369, 0.0054, 0.0146], ["N", 0.1715, 0.172, 0.0143], ["N", 0.3355, 0.5018, 0.0148], ["N", 0.5016, 0.8371, 0.0143], ["N", 0.5046, 0.3382, 0.0148], ["N", 0.6717, 0.6729, 0.0147], ["N", 0.8338, 0.004, 0.0143], ["N", 0.67, 0.1707, 0.0131], ["N", 0.8346, 0.5032, 0.0145], ["N", 0.0028, 0.8354, 0.0153], ["N", 0.9995, 0.3362, 0.0142], ["Ga", 0.1643, 0.6675, 0.0584], ["Ga", 0.3337, 0.0009, 0.0575], ["Ga", 0.168, 0.1674, 0.0576], ["Ga", 0.3335, 0.498, 0.0586], ["Ga", 0.5026, 0.8362, 0.0584], ["Ga", 0.5009, 0.3332, 0.0576], ["Ga", 0.6682, 0.6679, 0.0577], ["Ga", 0.8334, 0.0012, 0.0575], ["Ga", 0.6679, 0.1681, 0.0568], ["Ga", 0.8326, 0.5001, 0.0574], ["Ga", 0.9999, 0.8329, 0.0579], ["Ga", 0.9991, 0.333, 0.0573], ["N", 0.0, 0.5, 0.072], ["N", 0.1667, 0.8333, 0.072], ["N", 0.0, 0.0, 0.072], ["N", 0.1667, 0.3333, 0.072], ["N", 0.3333, 0.6667, 0.072], ["N", 0.3333, 0.1667, 0.072], ["N", 0.5, 0.5, 0.072], ["N", 0.6667, 0.8333, 0.072], ["N", 0.5, 0.0, 0.072], ["N", 0.6667, 0.3333, 0.072], ["N", 0.8333, 0.6667, 0.072], ["N", 0.8333, 0.1667, 0.072], ["Ga", 0.0, 0.5, 0.1156], ["Ga", 0.1667, 0.8333, 0.1156], ["Ga", 0.0, 0.0, 0.1156], ["Ga", 0.1667, 0.3333, 0.1156], ["Ga", 0.3333, 0.6667, 0.1156], ["Ga", 0.3333, 0.1667, 0.1156], ["Ga", 0.5, 0.5, 0.1156], ["Ga", 0.6667, 0.8333, 0.1156], ["Ga", 0.5, 0.0, 0.1156], ["Ga", 0.6667, 0.3333, 0.1156], ["Ga", 0.8333, 0.6667, 0.1156], ["Ga", 0.8333, 0.1667, 0.1156], ["N", 0.1667, 0.6667, 0.1298], ["N", 0.3333, 1.0, 0.1298], ["N", 0.1667, 0.1667, 0.1298], ["N", 0.3333, 0.5, 0.1298], ["N", 0.5, 0.8333, 0.1298], ["N", 0.5, 0.3333, 0.1298], ["N", 0.6667, 0.6667, 0.1298], ["N", 0.8333, 1.0, 0.1298], ["N", 0.6667, 0.1667, 0.1298], ["N", 0.8333, 0.5, 0.1298], ["N", 0.0, 0.8333, 0.1298], ["N", 1.0, 0.3333, 0.1298], ["Ga", 0.1667, 0.6667, 0.1734], ["Ga", 0.3333, 1.0, 0.1734], ["Ga", 0.1667, 0.1667, 0.1734], ["Ga", 0.3333, 0.5, 0.1734], ["Ga", 0.5, 0.8333, 0.1734], ["Ga", 0.5, 0.3333, 0.1734], ["Ga", 0.6667, 0.6667, 0.1734], ["Ga", 0.8333, 1.0, 0.1734], ["Ga", 0.6667, 0.1667, 0.1734], ["Ga", 0.8333, 0.5, 0.1734], ["Ga", 0.0, 0.8333, 0.1734], ["Ga", 1.0, 0.3333, 0.1734], ["N", 0.0, 0.5, 0.1876], ["N", 0.1667, 0.8333, 0.1876], ["N", 0.0, 0.0, 0.1876], ["N", 0.1667, 0.3333, 0.1876], ["N", 0.3333, 0.6667, 0.1876], ["N", 0.3333, 0.1667, 0.1876], ["N", 0.5, 0.5, 0.1876], ["N", 0.6667, 0.8333, 0.1876], ["N", 0.5, 0.0, 0.1876], ["N", 0.6667, 0.3333, 0.1876], ["N", 0.8333, 0.6667, 0.1876], ["N", 0.8333, 0.1667, 0.1876], ["Ga", 0.0, 0.5, 0.2312], ["Ga", 0.1667, 0.8333, 0.2312], ["Ga", 0.0, 0.0, 0.2312], ["Ga", 0.1667, 0.3333, 0.2312], ["Ga", 0.3333, 0.6667, 0.2312], ["Ga", 0.3333, 0.1667, 0.2312], ["Ga", 0.5, 0.5, 0.2312], ["Ga", 0.6667, 0.8333, 0.2312], ["Ga", 0.5, 0.0, 0.2312], ["Ga", 0.6667, 0.3333, 0.2312], ["Ga", 0.8333, 0.6667, 0.2312], ["Ga", 0.8333, 0.1667, 0.2312], ["N", 0.1667, 0.6667, 0.2454], ["N", 0.3333, 1.0, 0.2454], ["N", 0.1667, 0.1667, 0.2454], ["N", 0.3333, 0.5, 0.2454], ["N", 0.5, 0.8333, 0.2454], ["N", 0.5, 0.3333, 0.2454], ["N", 0.6667, 0.6667, 0.2454], ["N", 0.8333, 1.0, 0.2454], ["N", 0.6667, 0.1667, 0.2454], ["N", 0.8333, 0.5, 0.2454], ["N", 0.0, 0.8333, 0.2454], ["N", 1.0, 0.3333, 0.2454], ["H", 0.3333, 1.0, 0.2681], ["H", 0.1667, 0.1667, 0.2681], ["H", 0.3333, 0.5, 0.2681], ["H", 0.5, 0.8333, 0.2681], ["H", 0.6667, 0.6667, 0.2681], ["H", 0.6667, 0.1667, 0.2681], ["H", 0.8333, 0.5, 0.2681], ["H", 0.0, 0.8333, 0.2681], ["H", 1.0, 0.3333, 0.2681], ["O", 0.8322, 0.3341, 0.7221], ["Tm", 0.5723, 0.794, 0.7532], ["Tm", 0.31, 0.9659, 0.8709], ["Tm", 0.593, 0.6748, 0.871], ["Tm", 0.6829, 0.1345, 0.7375], ["Tm", 0.336, 0.4708, 0.8192], ["O", 0.1669, 0.3591, 0.96], ["Tm", 0.2116, 0.6152, 0.7555], ["O", 0.3479, 0.1431, 0.8998], ["O", 0.2547, 0.2635, 0.8455], ["O", 0.0093, 0.0515, 0.9005], ["Tm", 0.1578, 0.68, 0.6883], ["Tm", 0.5152, 0.8608, 0.9291], ["O", 0.869, 0.2584, 0.8886], ["O", 0.1722, 0.3899, 0.9014], ["O", 0.9562, 0.141, 0.7221], ["O", 0.0399, 0.5485, 0.9005], ["O", 0.8754, 0.5511, 0.8363], ["O", 0.4959, 0.4724, 0.6657], ["O", 0.5141, 0.5188, 0.961], ["Tm", 0.2322, 0.1198, 0.8119], ["O", 0.9109, 0.6865, 0.7819], ["O", 0.1188, 0.9213, 0.8361], ["O", 0.3235, 0.7909, 0.7214], ["O", 0.5023, 0.4945, 0.8998], ["O", 0.998, 0.4926, 0.6659], ["O", 0.3177, 0.6468, 0.6661], ["O", 0.8389, 0.6395, 0.8988], ["O", 0.4288, 0.6697, 0.847], ["O", 0.1478, 0.9825, 0.7357], ["Tm", 0.8315, 0.9817, 0.6909], ["O", 0.4909, 0.6504, 0.7163], ["O", 0.8868, 0.0756, 0.8453], ["Tm", 0.6707, 0.5154, 0.9326], ["O", 0.8418, 0.6665, 0.9591], ["O", 0.1562, 0.8393, 0.6648], ["Tm", 0.4558, 0.316, 0.8696], ["O", 0.1689, 0.4328, 0.7266], ["O", 0.3566, 0.1795, 0.9588], ["O", 0.507, 0.003, 0.8959], ["O", 0.0014, 0.9988, 0.9621], ["O", 0.6382, 0.3421, 0.896], ["O", 0.5053, 0.1609, 0.7278], ["Tm", 0.9369, 0.868, 0.7592], ["Tm", 0.1557, 0.0058, 0.6874], ["Tm", 0.4978, 0.2722, 0.6876], ["O", 0.6853, 0.8825, 0.8977], ["O", 0.7461, 0.8509, 0.781], ["Tm", 0.4884, 0.8378, 0.6861], ["O", 0.251, 0.8055, 0.7842], ["O", 0.6495, 0.9497, 0.7181], ["O", 0.6444, 0.463, 0.7182], ["O", 0.6625, 0.8491, 0.9591], ["O", 0.0102, 0.5203, 0.9597], ["O", 0.0329, 0.0751, 0.7848], ["Tm", 0.8709, 0.4581, 0.7643], ["O", 0.3891, 0.1316, 0.7808], ["O", 0.254, 0.7692, 0.8469], ["Tm", 0.5183, 0.1708, 0.9308], ["O", 0.6552, 0.8132, 0.6647], ["Tm", 0.846, 0.4575, 0.8782], ["Tm", 0.3451, 0.4726, 0.9319], ["O", 0.4861, 0.0022, 0.6653], ["Tm", 0.0176, 0.6889, 0.9323], ["Tm", 0.484, 0.3284, 0.7551], ["Tm", 0.7097, 0.0577, 0.8718], ["Tm", 0.2283, 0.5927, 0.8762], ["Tm", 0.4208, 0.8148, 0.8146], ["O", 0.3342, 0.2923, 0.7179], ["O", 0.6653, 0.3453, 0.9577], ["Tm", 0.0038, 0.3629, 0.9319], ["O", 0.5341, 0.4925, 0.8369], ["O", 0.5309, 0.9684, 0.771], ["Tm", 0.8488, 0.9964, 0.9359], ["O", 0.4285, 0.1415, 0.8398], ["O", 0.3633, 0.6624, 0.9163], ["Y", 0.9564, 0.8662, 0.8713], ["O", 0.6151, 0.0087, 0.8286], ["O", 0.9926, 0.9913, 0.6634], ["O", 0.7867, 0.2171, 0.7806], ["O", 0.6814, 0.3358, 0.6636], ["Tm", 0.735, 0.5954, 0.8137], ["O", 0.5008, 0.003, 0.9588], ["O", 0.3156, 0.3314, 0.7822], ["Tm", 0.8297, 0.4907, 0.6928], ["Tm", 0.0763, 0.7047, 0.8148], ["Y", 0.1491, 0.2295, 0.7475], ["Tm", 0.0662, 0.2448, 0.8669], ["Tm", 0.3334, 0.9618, 0.75], ["O", 0.055, 0.5282, 0.7872], ["Tm", 0.3285, 0.4649, 0.6929], ["O", 0.3182, 0.1539, 0.6622], ["O", 0.8366, 0.1524, 0.6658], ["O", 0.1511, 0.4395, 0.8419], ["Y", 0.1728, 0.0363, 0.9327], ["O", 0.8531, 0.1724, 0.9563], ["O", 0.1692, 0.8569, 0.959], ["Tm", 0.9879, 0.3146, 0.6936], ["O", 0.7713, 0.7562, 0.8442], ["O", 0.6611, 0.3929, 0.7853], ["O", 0.396, 0.6515, 0.7833], ["O", 0.1259, 0.8654, 0.8992], ["Tm", 0.6636, 0.6466, 0.6933], ["O", 0.8135, 0.8132, 0.7206], ["O", 0.0192, 0.6031, 0.7256], ["Tm", 0.8271, 0.053, 0.8013], ["O", 0.1558, 0.3337, 0.6653], ["O", 0.8259, 0.65, 0.6657], ["Y", 0.5797, 0.1665, 0.8041]]}, "definitions": "The barrier for holes is the channel's valence edge less the insulator's, and that for electrons is the insulator's conduction edge less the channel's. By our own rule, the glass's valence edge passes over one filled level for every 20 anions, which in oxides usually puts it 0.2 to 0.7 eV under the highest, and with nitrogen can put it further. Its conduction edge passes over up to as many empty levels that are spread over fewer than ten atoms.", "run_times": ["r²SCAN and HSE06 on the channel's crystal in our DFT code (4 atoms): 11 s on 16 vCPUs (Intel Xeon).", "melt, quench and vibrations of the glass with PET-MAD, 6 runs (100 atoms): 1,523 to 2,449 s each on 4 vCPUs (AMD EPYC).", "r²SCAN relaxation of the glass in our DFT code, 6 runs (100 atoms): 182 to 982 s each on 16 vCPUs (AMD EPYC, Intel Xeon).", "levels of the glass in our DFT code, once with HSE06 and twice with dielectric-dependent PBE0, 6 runs (100 atoms): 306 to 554 s each on 16 vCPUs (AMD EPYC, Intel Xeon).", "melt and quench of the insulator on the channel with PET-MAD, 10 runs (277 atoms): 786 to 2,407 s each on 16 vCPUs (AMD EPYC, Intel Xeon).", "r²SCAN relaxation of the stack in our DFT code, 10 runs (367 atoms): 420 to 1,184 s each on 16 vCPUs (AMD EPYC, Intel Xeon)."]}